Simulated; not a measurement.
{"material": "amorphous Hf₈₀Al₁₁Zr₉ oxynitride with 19% N", "nominal_atomic_percent": {"Al": 3.96, "Hf": 28.82, "N": 12.16, "O": 51.82, "Zr": 3.24}, "how_its_cells_were_made": "The learned potential PET-MAD-S 1.6 cooled 6 melts of about 99 atoms (starting temperature 4400 to 4500 K) at 97 to 290 K/ps, with its pressure corrected to DFT's, to 45% of their starting temperature, and then to 300 K in a few ps. VASP, in r²SCAN+rVV10 without spin, then relaxed each glass's atoms and volume at 0 K. Springs kept the hot anions from pairing. So fast a quench leaves more disorder than a real glass has, and the composition may really crystallise or unmix.", "cell": "Number 1 of 6. One cell's values scatter about the glass's.", "atoms_in_the_cell": {"Al": 4, "Hf": 29, "N": 12, "O": 52, "Zr": 3}, "structure": {"method": "A learned potential's quench, last relaxed in r²SCAN+rVV10 by our DFT code.", "cubic_cell_side_angstrom": 10.847, "positions_angstrom": {"Al": [[3.43, 10.11, 10.52], [2.68, 8.4, 2.49], [0.07, 10.5, 7.62], [4.41, 8.46, 5.14]], "Hf": [[5.05, 1.01, 5.14], [8.58, 4.67, 3.85], [2.95, 2.85, 0.18], [3.44, 2.75, 7.38], [8.2, 3.53, 10.17], [5.95, 7.15, 2.94], [0.37, 5.53, 9.34], [8.29, 6.77, 0.81], [7.26, 1.61, 1.99], [8.25, 5.62, 7.21], [5.41, 5.05, 5.79], [10.39, 2.48, 2.45], [0.17, 6.2, 2.45], [5.69, 5.32, 9.15], [7.19, 0.81, 7.71], [0.26, 8.41, 0.2], [1.93, 0.13, 5.05], [9.42, 1.03, 5.09], [7.86, 9.12, 5.41], [6.85, 9.45, 10.39], [1.95, 8.21, 7.96], [1.65, 0.23, 1.93], [0.71, 5.06, 5.86], [3.09, 2.95, 3.71], [9.05, 8.44, 8.42], [10.5, 2.55, 7.72], [9.07, 9.69, 2.48], [9.52, 0.53, 10.38], [5.74, 9.94, 2.34]], "N": [[7.49, 5.9, 2.58], [7.22, 8.86, 3.46], [10.82, 0.99, 8.93], [3.05, 1.79, 5.6], [1.99, 6.82, 1.85], [5.83, 0.86, 3.21], [4.35, 8.63, 3.18], [10.64, 10.41, 1.04], [0.15, 8.99, 8.92], [9.9, 7.83, 2.08], [7.14, 5.26, 10.76], [7.62, 10.59, 1.11]], "O": [[7.0, 7.9, 9.01], [1.41, 9.7, 6.67], [10.43, 6.21, 0.24], [3.36, 9.3, 8.96], [8.76, 1.95, 6.81], [10.33, 5.9, 4.41], [1.43, 3.56, 7.22], [1.71, 9.56, 3.41], [3.23, 2.18, 9.18], [6.64, 7.98, 1.02], [3.93, 10.21, 5.35], [4.74, 6.09, 1.66], [1.72, 7.14, 9.86], [3.56, 7.85, 6.66], [4.99, 6.6, 4.7], [5.46, 1.76, 7.06], [5.95, 8.72, 6.09], [4.45, 4.4, 10.49], [7.37, 4.85, 5.47], [8.92, 1.05, 3.03], [0.28, 1.02, 6.25], [1.39, 2.44, 1.62], [1.82, 4.35, 4.33], [1.13, 6.34, 7.38], [7.26, 3.41, 2.94], [3.05, 0.96, 3.25], [9.24, 2.24, 0.73], [9.86, 4.48, 6.7], [4.02, 3.36, 1.91], [10.11, 3.81, 9.36], [9.99, 4.44, 2.21], [5.02, 9.93, 0.36], [9.71, 3.0, 4.37], [5.89, 10.21, 8.55], [6.56, 2.73, 0.46], [8.5, 7.53, 6.53], [8.29, 10.29, 9.16], [9.53, 9.9, 4.43], [7.22, 0.27, 5.65], [4.4, 4.48, 7.5], [9.44, 6.39, 8.69], [6.13, 6.27, 7.33], [2.32, 9.25, 0.85], [7.95, 1.8, 9.29], [4.48, 6.9, 9.53], [9.24, 10.0, 6.95], [0.53, 1.07, 3.68], [2.89, 0.79, 0.38], [7.34, 4.23, 8.39], [4.82, 3.47, 4.66], [8.97, 8.4, 10.56], [1.87, 4.58, 10.51]], "Zr": [[3.18, 6.13, 0.21], [5.95, 4.41, 1.5], [5.2, 8.36, 7.98]]}}, "density": {"method": "The volume that VASP's r²SCAN+rVV10 gave after the learned potential's quench.", "known_error": "It was 4% from the measured density (root mean square) in 45 oxide glasses and dense films.", "g_per_cm3": 8.53}, "thermal_conductivity": {"method": "Calculated by the harmonic theory of Allen and Feldman, in r²SCAN+rVV10 without spin, by our plane-wave PAW DFT code. That relaxed the cell's atoms again at its volume, to 0.003 eV/Å, and found its force constants by perturbation theory, at 500 eV and Γ. They were interpolated to 4×4×4 wavevectors, with the long-ranged forces of the Born charges. A mode's diffusivity sums its couplings to the others by the heat flux, and we gave that sum's delta function a Gaussian's standard deviation of 1.2 meV, which is four spacings of the lower half of the modes. The modes have Bose–Einstein statistics, and the structure is frozen at every temperature. Anharmonicity, the long free paths of sound waves, any electrons' heat and a film's interfaces are left out.", "known_error": "It usually reads low, and it failed its check on films. For about 55 bulk oxide glasses at room temperature, it gave a median 0.8 of the measured value, and 0.65 to 1.1 for eight in ten. About a quarter of those were measured as diffusivities, which we multiplied by our own heat capacities. For 19 oxide and nitride films the median was 0.8 too, but that range was 0.5 to 1.6, and it predicted the changes between one laboratory's films no better than assuming none. In–Zn and In–Ga–Zn oxides read 0.45 to 0.75, and no oxide of Hf or Zr could be checked. Other temperatures are nearly unchecked, and the cold values can be much lower still, as Si₃N₄'s was at 100 K.", "at_300_k_w_per_m_k": 0.793, "along_x_y_and_z_at_300_k_w_per_m_k": [0.748, 0.802, 0.83], "by_temperature_w_per_m_k": {"100 K": 0.378, "150 K": 0.526, "200 K": 0.642, "250 K": 0.729, "300 K": 0.793, "400 K": 0.875, "500 K": 0.922, "600 K": 0.95}}, "dielectric_response": {"method": "Perturbation theory in r²SCAN+rVV10 by our DFT code, on a shifted 2×2×2 mesh, with the ions' part from the harmonic modes at Γ. One soft mode can dominate that part in a cell.", "known_error": "These weren't themselves checked against measurements. In 356 oxide cells both constants were a median 2% above those of a method in VASP, whose static constant erred by about 25% against measured oxides. That one was 1.6 to 1.8 times too high for five of nine films with much La or Zr, and only 0.4 to 0.6 of the four highest measured constants, those of Nb₂O₅, SrTa₂O₆, LaLuO₃ and a bismuth borate.", "electronic_dielectric_constant": 4.7, "static_dielectric_constant": 21.8, "mean_born_charges_e": {"Al": 2.95, "Hf": 4.88, "N": -3.11, "O": -2.52, "Zr": 4.97}}, "notes_on_the_results": {"remarks": ["1 of the 6 melts showed Bragg peaks at first, and ended amorphous only when cooled again, faster."]}, "run_times": ["r²SCAN+rVV10 relaxation, perturbation theory with a field and Allen–Feldman sums in our DFT code (100 atoms): 794 s on 16 vCPUs (AMD EPYC)."]}